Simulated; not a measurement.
{"series": "Hyperfine couplings: added H atoms in amorphous InGaZnO₄", "what_changes": "the rate at which its melt was cooled, of whose effect the cells' later ageing undoes a part", "about": "These values are gathered from the members' own records, and the series may have further members that aren't given here. A pair of members is compared in the methods that have both. The methods disagree on it if two put it in opposite orders, each by more than any stated margin, and it's otherwise too close to tell if one is within that margin. Signs are counted likewise. A percentage is null where the mean size is within the margin. Agreement between methods doesn't show that they're right.", "quantities": [{"quantity": "the mean over a film of the standard deviation of the whole ESR pattern at charge 0 (with a neutral H atom or a hole on O), in mT", "methods_and_checks": ["Plane-wave PAW DFT in VASP 6.6.1, with the potentials In_d, Ga_d_GW, Zn, O and H, at 450 eV, in a periodic amorphous cell of about 72 metal atoms, made self-consistent at the one k-point (¼, ¼, ¼). Each run begins with a rough one in PBEsol, which in a charged cell gives a BRMIX warning, as it starts from neutral atoms. Every run is a single point at a structure that r²SCAN relaxed in our DFT code, in a cell that a learned potential had quenched. A defect's structure is a minimum from a search about one site. It needn't be the lowest there, nor its charge the stable one. The cell has one defect for about 100 O, and a uniform background cancels any charge. Its O are matched to the perfect film's by the least movement, which also names any vacant site, and a distance from the defect is from the nearest of that site and its H. r²SCAN and LAK are meta-GGAs, and HSE06 is a screened hybrid. A hyperfine coupling, as ESR or ENDOR sees it, is between the cell's one unpaired electron and a nucleus, with the atoms at rest, scalar relativity and no spin–orbit coupling. It has an isotropic (Fermi contact) part and a dipolar one, and its principal values include both. The core's polarisation is included for O, and left out for the metals. The nuclear g-factors are 5.586 for ¹H, −0.758 for ¹⁷O, 1.231 for ¹¹⁵In, 1.344 for ⁶⁹Ga and 0.350 for ⁶⁷Zn, from PySCF's table. An atom's spin is that within its own sphere, so the atoms' spins add up to less than one, and H's small sphere holds only about 37% of a neutral H atom's. The spread is the share of the atoms over which the spin lies, by the participation ratio of their spins' sizes. The pattern's standard deviation is that in field of all the ESR lines together, resolved splittings included, from the couplings of all the cell's In, Ga and H, taken as those isotopes, over all directions, at a g of 2 and in a much greater field. It isn't one line's width, and where one nucleus gives most of it, ESR may see separate lines. In, Ga and Zn count as bonded to O within 2.65, 2.35 and 2.5 Å, and to H within 2.45, 2.2 and 2.25, and H to O within 1.3. Such a form is almost never the stable one, and many sites have none. Of about 2,100, 99% lay over the mean of the two neighbouring charges in HSE06, and a neutral H atom by 1.7 to 3.2 eV. In eight small radicals in r²SCAN, each element's largest principal values were on average within 3% of those of PySCF with all electrons. In another, whose spin lies in a p orbital of O, r²SCAN's isotropic part there was 50% too large, and HSE06's 4%. At a Zn with spin in its d shell, the core's term that is left out can exceed the isotropic coupling. In six defects' cells in r²SCAN, four k-points moved the largest isotropic coupling by at most 3%, though in three the gap closed, so a larger cell, which wasn't tried, might not hold the electron so. LAK's and HSE06's values are at r²SCAN's structure, and would differ at their own. No second code has repeated a film. Against the largest principal values at ten nuclei, of interstitial Zn in ZnSe, H in CaF₂, muonium in MgO and the radicals ZnH, GaO and InO, HSE06's median miss was 5%, with eight within 30%, which passes our bars of 15% and three quarters. r²SCAN's was 5%, and LAK's 6%. But the only Ga and In among them, in GaO and InO, were 46 and 68% too small in HSE06, 30 and 44% in r²SCAN, and 10 and 12% in LAK. We found no measured coupling of a vacancy, or in a film. Sites with no such form, which can be most of them, give no value. Two sites that lead to one form count once, and a quantity is over those that have it in all its methods. The methods share their atoms, so they can agree on a difference that is only the sample's scatter."], "members": [{"member": "cooled at 3 K/ps", "note": "Over 13 values, with a standard error of about 1.1. In 7, the form relaxes to another structure in HSE06, and ionises.", "r²SCAN": 18.8, "LAK": 18.6, "HSE06": 19.9}, {"member": "cooled at 10 K/ps", "note": "Over 17 values, with a standard error of about 1.0. In 9, the form relaxes to another structure in HSE06, and ionises. In 2, the form relaxes to another structure in HSE06.", "r²SCAN": 18.7, "LAK": 18.4, "HSE06": 21.0}, {"member": "cooled at 270 K/ps", "note": "Over 8 values, with a standard error of about 2.7. In 5, the form relaxes to another structure in HSE06, and ionises. In 1, the form relaxes to another structure in HSE06.", "r²SCAN": 19.4, "LAK": 18.9, "HSE06": 23.1}], "agreement": {"margin": 3.9, "all methods": {"on_each_member's_sign": {"agree": 3, "disagree": 0}, "on_each_pair's_order": {"agree": 0, "disagree": 0, "too_close_to_tell": 3}}, "LAK against r²SCAN": {"on_each_member's_sign": {"agree": 3, "disagree": 0}, "on_each_pair's_order": {"agree": 0, "disagree": 0, "too_close_to_tell": 3}, "mean_difference": -0.333, "mean_absolute_difference_as_percent_of_the_mean_size": 1.8, "mean_absolute_difference_in_changes_between_members_as_percent_of_their_mean_size": null}, "HSE06 against r²SCAN": {"on_each_member's_sign": {"agree": 3, "disagree": 0}, "on_each_pair's_order": {"agree": 0, "disagree": 0, "too_close_to_tell": 3}, "mean_difference": 2.37, "mean_absolute_difference_as_percent_of_the_mean_size": 12.5, "mean_absolute_difference_in_changes_between_members_as_percent_of_their_mean_size": null}}}, {"quantity": "the mean over a film of ¹H's isotropic coupling at an H that isn't a hydroxyl's at charge 0 (with a neutral H atom or a hole on O), in MHz", "methods_and_checks": ["Plane-wave PAW DFT in VASP 6.6.1, with the potentials In_d, Ga_d_GW, Zn, O and H, at 450 eV, in a periodic amorphous cell of about 72 metal atoms, made self-consistent at the one k-point (¼, ¼, ¼). Each run begins with a rough one in PBEsol, which in a charged cell gives a BRMIX warning, as it starts from neutral atoms. Every run is a single point at a structure that r²SCAN relaxed in our DFT code, in a cell that a learned potential had quenched. A defect's structure is a minimum from a search about one site. It needn't be the lowest there, nor its charge the stable one. The cell has one defect for about 100 O, and a uniform background cancels any charge. Its O are matched to the perfect film's by the least movement, which also names any vacant site, and a distance from the defect is from the nearest of that site and its H. r²SCAN and LAK are meta-GGAs, and HSE06 is a screened hybrid. A hyperfine coupling, as ESR or ENDOR sees it, is between the cell's one unpaired electron and a nucleus, with the atoms at rest, scalar relativity and no spin–orbit coupling. It has an isotropic (Fermi contact) part and a dipolar one, and its principal values include both. The core's polarisation is included for O, and left out for the metals. The nuclear g-factors are 5.586 for ¹H, −0.758 for ¹⁷O, 1.231 for ¹¹⁵In, 1.344 for ⁶⁹Ga and 0.350 for ⁶⁷Zn, from PySCF's table. An atom's spin is that within its own sphere, so the atoms' spins add up to less than one, and H's small sphere holds only about 37% of a neutral H atom's. The spread is the share of the atoms over which the spin lies, by the participation ratio of their spins' sizes. The pattern's standard deviation is that in field of all the ESR lines together, resolved splittings included, from the couplings of all the cell's In, Ga and H, taken as those isotopes, over all directions, at a g of 2 and in a much greater field. It isn't one line's width, and where one nucleus gives most of it, ESR may see separate lines. In, Ga and Zn count as bonded to O within 2.65, 2.35 and 2.5 Å, and to H within 2.45, 2.2 and 2.25, and H to O within 1.3. Such a form is almost never the stable one, and many sites have none. Of about 2,100, 99% lay over the mean of the two neighbouring charges in HSE06, and a neutral H atom by 1.7 to 3.2 eV. In eight small radicals in r²SCAN, each element's largest principal values were on average within 3% of those of PySCF with all electrons. In another, whose spin lies in a p orbital of O, r²SCAN's isotropic part there was 50% too large, and HSE06's 4%. At a Zn with spin in its d shell, the core's term that is left out can exceed the isotropic coupling. In six defects' cells in r²SCAN, four k-points moved the largest isotropic coupling by at most 3%, though in three the gap closed, so a larger cell, which wasn't tried, might not hold the electron so. LAK's and HSE06's values are at r²SCAN's structure, and would differ at their own. No second code has repeated a film. Against the largest principal values at ten nuclei, of interstitial Zn in ZnSe, H in CaF₂, muonium in MgO and the radicals ZnH, GaO and InO, HSE06's median miss was 5%, with eight within 30%, which passes our bars of 15% and three quarters. r²SCAN's was 5%, and LAK's 6%. But the only Ga and In among them, in GaO and InO, were 46 and 68% too small in HSE06, 30 and 44% in r²SCAN, and 10 and 12% in LAK. We found no measured coupling of a vacancy, or in a film. Sites with no such form, which can be most of them, give no value. Two sites that lead to one form count once, and a quantity is over those that have it in all its methods. The methods share their atoms, so they can agree on a difference that is only the sample's scatter."], "members": [{"member": "cooled at 3 K/ps", "note": "Over 13 values, with a standard error of about 41. In 7, the form relaxes to another structure in HSE06, and ionises.", "r²SCAN": 899.0, "LAK": 891.0, "HSE06": 971.0}, {"member": "cooled at 10 K/ps", "note": "Over 17 values, with a standard error of about 53. In 9, the form relaxes to another structure in HSE06, and ionises. In 2, the form relaxes to another structure in HSE06.", "r²SCAN": 866.0, "LAK": 856.0, "HSE06": 952.0}, {"member": "cooled at 270 K/ps", "note": "Over 8 values, with a standard error of about 60. In 5, the form relaxes to another structure in HSE06, and ionises. In 1, the form relaxes to another structure in HSE06.", "r²SCAN": 775.0, "LAK": 760.0, "HSE06": 872.0}], "agreement": {"margin": 85.0, "all methods": {"on_each_member's_sign": {"agree": 3, "disagree": 0}, "on_each_pair's_order": {"agree": 1, "disagree": 0, "too_close_to_tell": 2}}, "LAK against r²SCAN": {"on_each_member's_sign": {"agree": 3, "disagree": 0}, "on_each_pair's_order": {"agree": 2, "disagree": 0, "too_close_to_tell": 1}, "mean_difference": -11.0, "mean_absolute_difference_as_percent_of_the_mean_size": 1.3, "mean_absolute_difference_in_changes_between_members_as_percent_of_their_mean_size": null}, "HSE06 against r²SCAN": {"on_each_member's_sign": {"agree": 3, "disagree": 0}, "on_each_pair's_order": {"agree": 1, "disagree": 0, "too_close_to_tell": 2}, "mean_difference": 85.0, "mean_absolute_difference_as_percent_of_the_mean_size": 10.0, "mean_absolute_difference_in_changes_between_members_as_percent_of_their_mean_size": null}}}, {"quantity": "the mean over a film of ⁶⁷Zn's isotropic coupling at the metal with the most spin at charge 0 (with a neutral H atom or a hole on O), in MHz", "methods_and_checks": ["Plane-wave PAW DFT in VASP 6.6.1, with the potentials In_d, Ga_d_GW, Zn, O and H, at 450 eV, in a periodic amorphous cell of about 72 metal atoms, made self-consistent at the one k-point (¼, ¼, ¼). Each run begins with a rough one in PBEsol, which in a charged cell gives a BRMIX warning, as it starts from neutral atoms. Every run is a single point at a structure that r²SCAN relaxed in our DFT code, in a cell that a learned potential had quenched. A defect's structure is a minimum from a search about one site. It needn't be the lowest there, nor its charge the stable one. The cell has one defect for about 100 O, and a uniform background cancels any charge. Its O are matched to the perfect film's by the least movement, which also names any vacant site, and a distance from the defect is from the nearest of that site and its H. r²SCAN and LAK are meta-GGAs, and HSE06 is a screened hybrid. A hyperfine coupling, as ESR or ENDOR sees it, is between the cell's one unpaired electron and a nucleus, with the atoms at rest, scalar relativity and no spin–orbit coupling. It has an isotropic (Fermi contact) part and a dipolar one, and its principal values include both. The core's polarisation is included for O, and left out for the metals. The nuclear g-factors are 5.586 for ¹H, −0.758 for ¹⁷O, 1.231 for ¹¹⁵In, 1.344 for ⁶⁹Ga and 0.350 for ⁶⁷Zn, from PySCF's table. An atom's spin is that within its own sphere, so the atoms' spins add up to less than one, and H's small sphere holds only about 37% of a neutral H atom's. The spread is the share of the atoms over which the spin lies, by the participation ratio of their spins' sizes. The pattern's standard deviation is that in field of all the ESR lines together, resolved splittings included, from the couplings of all the cell's In, Ga and H, taken as those isotopes, over all directions, at a g of 2 and in a much greater field. It isn't one line's width, and where one nucleus gives most of it, ESR may see separate lines. In, Ga and Zn count as bonded to O within 2.65, 2.35 and 2.5 Å, and to H within 2.45, 2.2 and 2.25, and H to O within 1.3. Such a form is almost never the stable one, and many sites have none. Of about 2,100, 99% lay over the mean of the two neighbouring charges in HSE06, and a neutral H atom by 1.7 to 3.2 eV. In eight small radicals in r²SCAN, each element's largest principal values were on average within 3% of those of PySCF with all electrons. In another, whose spin lies in a p orbital of O, r²SCAN's isotropic part there was 50% too large, and HSE06's 4%. At a Zn with spin in its d shell, the core's term that is left out can exceed the isotropic coupling. In six defects' cells in r²SCAN, four k-points moved the largest isotropic coupling by at most 3%, though in three the gap closed, so a larger cell, which wasn't tried, might not hold the electron so. LAK's and HSE06's values are at r²SCAN's structure, and would differ at their own. No second code has repeated a film. Against the largest principal values at ten nuclei, of interstitial Zn in ZnSe, H in CaF₂, muonium in MgO and the radicals ZnH, GaO and InO, HSE06's median miss was 5%, with eight within 30%, which passes our bars of 15% and three quarters. r²SCAN's was 5%, and LAK's 6%. But the only Ga and In among them, in GaO and InO, were 46 and 68% too small in HSE06, 30 and 44% in r²SCAN, and 10 and 12% in LAK. We found no measured coupling of a vacancy, or in a film. Sites with no such form, which can be most of them, give no value. Two sites that lead to one form count once, and a quantity is over those that have it in all its methods. The methods share their atoms, so they can agree on a difference that is only the sample's scatter."], "members": [{"member": "cooled at 3 K/ps", "note": "Over 12 values, with a standard error of about 5. In 6, the form relaxes to another structure in HSE06, and ionises.", "r²SCAN": -48.0, "LAK": -49.0, "HSE06": -46.0}, {"member": "cooled at 10 K/ps", "note": "Over 17 values, with a standard error of about 6. In 9, the form relaxes to another structure in HSE06, and ionises. In 2, the form relaxes to another structure in HSE06.", "r²SCAN": -38.0, "LAK": -40.0, "HSE06": -37.0}, {"member": "cooled at 270 K/ps", "note": "Over 8 values, with a standard error of about 9. In 5, the form relaxes to another structure in HSE06, and ionises. In 1, the form relaxes to another structure in HSE06.", "r²SCAN": -33.0, "LAK": -33.0, "HSE06": -34.0}], "agreement": {"margin": 13.0, "all methods": {"on_each_member's_sign": {"agree": 3, "disagree": 0}, "on_each_pair's_order": {"agree": 0, "disagree": 0, "too_close_to_tell": 3}}, "LAK against r²SCAN": {"on_each_member's_sign": {"agree": 3, "disagree": 0}, "on_each_pair's_order": {"agree": 1, "disagree": 0, "too_close_to_tell": 2}, "mean_difference": -1.0, "mean_absolute_difference_as_percent_of_the_mean_size": 2.5, "mean_absolute_difference_in_changes_between_members_as_percent_of_their_mean_size": null}, "HSE06 against r²SCAN": {"on_each_member's_sign": {"agree": 3, "disagree": 0}, "on_each_pair's_order": {"agree": 0, "disagree": 0, "too_close_to_tell": 3}, "mean_difference": 0.667, "mean_absolute_difference_as_percent_of_the_mean_size": 3.4, "mean_absolute_difference_in_changes_between_members_as_percent_of_their_mean_size": null}}}]}